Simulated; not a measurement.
{"formula": "C21H12ClN3O", "space_group": "P-1", "property": "Bader charges", "method": {"name": "r²SCAN+rVV10, with Bader's analysis of the density", "program": "our DFT code", "known_error": "In our tests on over 100 crystals, our DFT code's and VASP's mean charges of an element differed by 0.01 e in the median, and by about 0.3 e at most, in perchlorates, where our DFT code's match a calculation with all the electrons."}, "notes": ["Sites are numbered by element in the order of the structure's list, and are given only where an element's atoms differ by 0.05 e or more.", "A Bader charge is not an oxidation state: in a salt it's usually smaller, and in an alloy it also counts how the atoms share the space.", "Our own script averages the atoms' charges, and gives any maximum of the density on a bond between two like atoms of a non-metal or metalloid to those atoms.", "The remaining notes are on the crystal's structure and ground state.", "In a crystal of molecules, the gap in r²SCAN+rVV10 was typically 35 to 45% narrower than by G₀W₀ in our tests."], "values": {"mean_charges_e": {"C": 0.2, "H": 0.09, "O": -1.19, "N": -1.26, "Cl": -0.27}, "charges_of_unlike_sites_e": {"C1": 0.11, "C2": 0.93, "C3": 0.02, "C4": 0.11, "C5": -0.01, "C6": -0.03, "C7": 0.95, "C8": 0.53, "C9": 0.01, "C10": 0.01, "C11": 0.71, "C12": 0.42, "C13": 0.02, "C14": 0.43, "C15": -0.02, "C16": -0.01, "C17": -0.02, "C18": -0.03, "C19": 0.01, "C20": 0.01, "C21": -0.03, "H1": 0.12, "H2": 0.09, "H3": 0.09, "H4": 0.1, "H5": 0.11, "H6": 0.09, "H7": 0.07, "H8": 0.08, "H9": 0.07, "H10": 0.14, "H11": 0.09, "H12": 0.07}, "mean_basin_volumes_Å3": {"C": 10.4, "H": 6.2, "O": 13.7, "N": 21.0, "Cl": 32.5}}, "structure": {"cell": {"a": 8.727, "b": 10.27, "c": 11.01, "alpha": 99.61, "beta": 97.18, "gamma": 117.79}, "sites": [["C", "2i", 0.0104, 0.2932, 0.4887], ["C", "2i", 0.0127, 0.3606, 0.2866], ["C", "2i", 0.0672, 0.7415, 0.4098], ["C", "2i", 0.0722, 0.676, 0.6126], ["C", "2i", 0.1564, 0.2386, 0.8756], ["C", "2i", 0.1717, 0.3786, 0.9249], ["C", "2i", 0.1746, 0.2972, 0.4851], ["C", "2i", 0.2295, 0.7463, 0.41], ["C", "2i", 0.2339, 0.6802, 0.6099], ["C", "2i", 0.2714, 0.2311, 0.8017], ["C", "2i", 0.2927, 0.6841, 0.058], ["C", "2i", 0.3018, 0.5115, 0.9015], ["C", "2i", 0.2958, 0.825, 0.111], ["C", "2i", 0.2956, 0.8653, 0.2392], ["C", "2i", 0.2966, 0.9231, 0.0363], ["C", "2i", 0.2946, 0.9975, 0.2913], ["C", "2i", 0.2955, 0.0552, 0.0872], ["C", "2i", 0.2931, 0.0915, 0.2145], ["C", "2i", 0.3115, 0.7141, 0.5088], ["C", "2i", 0.4021, 0.3611, 0.7773], ["C", "2i", 0.4155, 0.5004, 0.8265], ["H", "2i", 0.0014, 0.7633, 0.3322], ["H", "2i", 0.0539, 0.136, 0.8926], ["H", "2i", 0.0812, 0.3844, 0.9814], ["H", "2i", 0.2666, 0.6043, 0.1174], ["H", "2i", 0.2982, 0.658, 0.6882], ["H", "2i", 0.2975, 0.8921, 0.9376], ["H", "2i", 0.2961, 0.0279, 0.3908], ["H", "2i", 0.2904, 0.1937, 0.2554], ["H", "2i", 0.2978, 0.1305, 0.0287], ["H", "2i", 0.4359, 0.7158, 0.5054], ["H", "2i", 0.4901, 0.3531, 0.7193], ["H", "2i", 0.5174, 0.6028, 0.8088], ["O", "2i", 0.3128, 0.7743, 0.3134], ["N", "2i", 0.0889, 0.392, 0.2077], ["N", "2i", 0.3075, 0.3004, 0.479], ["N", "2i", 0.319, 0.6541, 0.9471], ["Cl", "2i", 0.2467, 0.0543, 0.7347]], "relaxed_in": "r²SCAN+rVV10", "starting_structure": "a measured one from the Crystallography Open Database"}, "ground_state": {"method": "r²SCAN+rVV10", "program": "our DFT code", "energy_above_hull_meV_per_atom": 326, "magnetic_order": "none"}, "notes_on_the_results": {"notes": ["The basins leave out 4% of the cell, where the density is under 0.001 electrons per bohr³.", "The remaining notes are on the crystal's structure and ground state.", "Its volume ends 6% smaller than in the measured structure from which it began. The calculation leaves out thermal and zero-point expansion."]}, "run_times": {"this_property": ["Our DFT code, r²SCAN+rVV10 single point with Bader charges (76 atoms, 60 k-points): 81 s on 16 vCPUs (Intel Xeon)."]}}